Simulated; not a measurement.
{"film": "amorphous In–Ga–Sn–Zn oxide (In:Ga:Sn:Zn = 2:1:1:2)", "defect": "one added H", "series": "Added H atoms in amorphous In–Ga–Sn–Zn oxide (In:Ga:Sn:Zn = 2:1:1:2), from site to site", "method": "Plane-wave PAW DFT in our DFT code, at the one k-point (¼, ¼, ¼) and at the film's own fixed lattice. r²SCAN found the structures, with the middle of a smooth cutoff at 330 eV in the searches and then at 540 eV. HSE06, DD-PBE0 and HISS are single points at those structures, at 510 eV. DD-PBE0 has 1/ε∞ = 0.259 of exact exchange, by the film's calculated ε∞, and HISS is a double range-separated hybrid. An even number of electrons was relaxed without spin, and then tested for a lower magnetic state in r²SCAN, but in the hybrids only at saddles with a narrow gap. \"HSE06, relaxed\" is no single point, but has each structure converged again in HSE06. At each charge DFT relaxed starting structures about the site, and for a full shell that stayed there a learned potential proposed more. The lowest form at the site was taken, which needn't be the lowest in the cell. Where hops were searched, it then settled, step by step, into any lower minimum that it reaches with its electrons kept, either over less than 0.2 eV or, if that minimum is no hop away, by a way no higher than its lowest hop. Values are for the settled form unless they say otherwise. H was searched throughout one sphere, of radius 3.5 Å about an O, so its forms lie at different places. At +1 it's a hydroxyl. At −1 it was searched as H⁻ on metal, and separately as a hydroxyl beside two electrons that metals trap within 4.2 Å of the H, and a level takes the lower of those in each method unless it says otherwise. That second search mostly began by drawing two metals together as the O between them made way, or by making room for a lone pair on any Sn, Sb or Ge. It had no learned potential, hops or settling, so how fast its form arises is unknown, and charge 0 wasn't started from it. A formation energy has the Fermi level at the conduction edge, counts O from ½O₂ and H from ½H₂ at rest, and has Kumagai and Oba's correction for a charge's images. A level (q/q′) is the Fermi level at which those charges tie. Levels are counted from the same method's conduction edge in the perfect cell, with its atoms at rest, so a negative one is in the gap and a positive one in the band. That edge is at Γ, from a 2×2×2 mesh. Electrons that spread over more than a quarter of the atoms are the band's, and give no value. Atoms' shares and charges, lengths and harmonic wavenumbers are r²SCAN's. A free energy adds the ideal gas and three modes for each atom that comes or goes, and no other change in the film's vibrations or edges. To see whether the glass itself had relaxed, each full shell's form was undone, with any missing O put back in the best of up to 25 holes. A form one hop away wasn't, and may include such a gain. It's the end of one of the lowest few hops, and others may end lower. A metal counts as bonded to O and to H within 2.65 and 2.45 Å for In, 2.35 and 2.2 Å for Ga, 2.6 and 2.35 Å for Sn and 2.5 and 2.25 Å for Zn. A bond to O is broken or made if it passes that by 0.15 Å on both sides. Coordinates are in Å from the O, the vacant site, the H or the middle of two H.", "film's_making": "The film is modelled by 6 cubic and periodic cells of 145 atoms, with no surface and no hydrogen of their own. They're fully oxidised (In at +3, Ga at +3, Sn at +4, Zn at +2), so no cation dopes them, and they have no carriers. A learned potential cooled each from a melt, at 30 K/ps from 1,900 to 700 K, at no pressure. Its cations began mixed at random, and cells so small can't show whether they would separate. 1 more of this film's cells was dropped for beginning to crystallise. r²SCAN relaxed the cells to zero pressure, though a cube keeps a shear stress, mostly of 1 to 2 GPa, and aged them: it put a vacancy (neutral, and +2) or a proton at each O, or a hydride beside each metal atom, relaxed, undid that and relaxed again, and kept forms that were over 0.04 eV lower with no O–O or metal–metal bond. A wider search can still find lower ones. A sputtered or ALD film isn't made so, and its structure may differ.", "known_errors": "A random sample of defects was repeated, across some tens of amorphous oxides of In or Sn with various other cations. At the same structures, 34 r²SCAN levels differed in VASP by 0.03 eV, and 70 formation energies by 0.05 (root mean squares; 2 and 4% of the gap). From each method's conduction edge, 136 levels lay on average 0.53 eV higher in r²SCAN than in the RPA with G₀W₀'s edge, and 0.38 higher in HSE06 (20 and 14% of G₀W₀'s gap). DD-PBE0's and HISS's differed from the RPA's by 2 and 4% of it (root mean squares), though their gaps are 19 and 23% wider. None of those was a one-electron level, or that of a hydroxyl's own search. At 16 sites in ten oxides with other cations than In, Ga and Zn, about 50% more starts were added to r²SCAN's search for a hydroxyl at −1. Fourteen kept their energy within 0.05 eV. One came out 0.09 eV higher, and one 0.74 lower, which lowers its level by about a third of r²SCAN's gap. The following tests are of the same methods in amorphous In–Ga–Zn oxides. At 34 sites r²SCAN's search was repeated with twice the effort and another seed. Of their 60 forms, 49 kept their energy within 0.05 eV. Seven came out lower, by up to 0.4 eV (about 30% of r²SCAN's gap), and four higher, by up to 0.75. Forms in five compositions were relaxed again in cells eight times as large, in r²SCAN at the lower cutoff and with no new search. Some bare vacancies then gave their electrons to the band, and fell by 0.4 to 1.5 eV (30% of r²SCAN's gap or more), so the small cell can hold forms that a film wouldn't. They were all three neutral ones whose filled level lay within 0.3 eV of the conduction edge, three of 13 from there to 0.7, and seven of nine at +1 within 0.6, but none of 13 deeper forms. With electrons kept at the defect, 39 levels moved by 0.05 eV (root mean square; 4% of that gap), and 81 formation energies by 0.06, but 20 others, in which more than five atoms move over 0.5 Å, by 0.18 (15%). Those tests were made before the hydroxyl was searched at −1. With about twice the starts its energy stayed within 0.05 eV at 17 of 24 sites, fell at six, by up to 0.3 eV (about 25% of r²SCAN's gap), and rose at one, by 0.4. A site then also starts from the whole cell's other minima, which lowered about one in eight, by a median of 0.3 eV and up to 1.2. Others may be missed by as much. In cells eight times as large, 20 forms with two electrons trapped beside one H were relaxed again too. Five of the nine whose filled level lay over r²SCAN's conduction edge or within 0.3 eV of it gave them to the band, but none of 11 deeper ones. With their electrons kept, their levels moved by 0.05 eV (root mean square; 3% of r²SCAN's gap). With the hydroxyl, 13 r²SCAN levels differed in VASP by 0.02 eV (2% of the gap), and 11 lay on average 0.57 eV over the RPA's, HSE06's 0.36 over, DD-PBE0's 0.04 under and HISS's 0.06 over (19, 12, 1 and 2% of G₀W₀'s gap). The correction for images puts its whole charge at the H, which by a model of two point charges lowers its level by about 0.02 eV.", "lab_check": "Nothing that this method gives for defects in this film has been checked against measurements. Against six measured amorphous oxides with Sn or Mg, HSE06's gaps were on average 31% too narrow, and HISS's and DD-PBE0's 12 and 15% off (root mean squares). What follows is of the same method in oxides of In, Ga and Zn alone. We found no measured thermodynamic level or formation energy of this defect in an amorphous film, so those and their trends with composition are unchecked. r²SCAN and HSE06 make H a shallow donor in crystalline ZnO, In₂O₃ and β-Ga₂O₃, as H or muonium is observed to be, while DD-PBE0 and HISS put its (+1/−1) level 0.3 eV under β-Ga₂O₃'s conduction edge. In dense amorphous InGaZnO₄ each method makes the lowest H⁺ stabler than the lowest H⁻ up to the conduction edge, in all eight cells, and in HSE06 no neutral atom was stable at any of 58 sites, as measured carriers and muons imply. A hydroxyl beside two trapped electrons, which was searched after that check, is stabler than the cell's lowest H⁺ at the edge in one of them in DD-PBE0 and HISS, and in none in r²SCAN or HSE06. With no bar set, H⁻'s filled level there (at the 50 or so sites where it stood out from the valence band) was on average 27% shallower in HSE06 than a measured state that grows with H but may be OH's, and 3 to 6% deeper in HISS and DD-PBE0. Five of hydrogen's harmonic wavenumbers in crystalline ZnO and In₂O₃ were 5.3% from measured ones in r²SCAN (root mean square, with the stretches' anharmonicity taken out), which just misses our bar of 5%. HSE06's gap of amorphous InGaZnO₄ is 21% under measured ones, and DD-PBE0's and HISS's are 8 to 9% over.", "cell": {"atoms": "In20 Ga10 Sn10 Zn20 O85", "side_Å": 12.21, "film's_density_g/cm³": 6.36}, "site": "cell 6, site 66, an O that was chosen at random, apart from its cell's others", "cell's_gap_eV": {"r²SCAN": 0.88, "HSE06": 1.97, "DD-PBE0": 2.75, "HISS": 2.88, "HSE06, relaxed": 2.05}, "calculated_static_permittivity_in_the_correction": 14.9, "charges": [{"charge": "+1", "starting_structures": "56, of which 8 went to another place or bonding", "hydrogen_is": "a hydroxyl", "hydrogen": [{"nearest_O_Å": 0.971, "next_O_Å": 1.97, "between_those_O_Å": 2.87, "nearest_O's_metals": "In at 2.17 Å (6 O), In at 2.19 Å (6 O)", "Bader_charge_e": 0.58}], "from_the_chosen_site_Å": 2.01, "film's_change": {"furthest_move": "Zn by 0.94 Å", "move_over_0.5_Å": "1 Zn and 1 O", "bonds_broken": "1 In–O and 1 Zn–O", "bonds_made": "1 Zn–O"}, "atoms_within_3.5_Å_xyz": "H 0.00 0.00 0.00; O 0.56 0.69 0.39; O -1.15 -1.59 0.07; Zn -2.11 -0.26 1.23; In 1.14 -0.22 2.28; O 0.02 0.79 -2.46; In 1.52 1.81 -1.23; Sn -0.52 -1.14 -2.52; O 1.20 -1.92 -1.88; O -1.01 -0.25 2.82; O 1.31 -2.26 1.69; Ga -0.42 -2.78 1.36; O -2.96 1.07 0.14; O -2.47 -0.74 -2.19", "H's_wavenumbers_cm⁻¹": [3618, 1022, 612], "formation_energy_eV": {"r²SCAN": -0.82, "HSE06": -0.71, "DD-PBE0": -0.38, "HISS": -0.42, "HSE06, relaxed": -0.68}, "of_which_the_images'_correction_in_r²SCAN_eV": 0.09, "to_add_for_a_free_energy_eV": {"for its H, against 0.05 bar of H₂": {"100 °C": 0.44}}}, {"charge": "0", "searched_without": "any start from the hydroxyl beside trapped electrons, which with one electron may be a form too, and the lowest", "starting_structures": "2, of which 1 trapped their charge elsewhere in the film and 1 gave electrons to the conduction band", "no_form": "r²SCAN found none here, and the hybrids weren't tried."}, {"charge": "−1", "searched_as": "H⁻ on metal", "starting_structures": "45, of which 11 went to another place or bonding and 13 gave electrons to the conduction band", "hydrogen_is": "H on metal", "hydrogen": [{"nearest_O_Å": 2.299, "its_metals": "Zn at 1.57 Å (3 O), Zn at 1.73 Å (4 O)", "Bader_charge_e": -0.45}], "from_the_chosen_site_Å": 3.12, "film's_change": {"furthest_move": "O by 1.55 Å", "move_over_0.5_Å": "1 O and 1 In", "bonds_broken": "1 In–O and 1 Zn–O", "bonds_made": "1 In–O"}, "atoms_within_3.5_Å_xyz": "H 0.00 0.00 0.00; Zn -1.36 -0.23 -0.76; Zn 0.77 0.93 1.24; O 2.10 -0.60 0.72; Zn 0.78 -1.99 1.40; O -1.92 0.61 1.59; Ga 2.32 -0.25 -1.11; O 1.33 0.82 -2.29; O -0.53 -1.42 -2.37; O 0.46 -0.31 2.79; O 1.70 2.34 0.17; O -1.75 1.11 -2.11; O -2.74 -1.52 -0.28; O 0.36 -3.19 -0.13; O -1.17 -2.32 2.21; Zn 1.23 2.70 -1.74; Sn -0.38 0.30 -3.42", "H's_wavenumbers_cm⁻¹": [1932, 834, 414], "highest_filled_Kohn–Sham_level_with_over_8%_on_H,_where_near_or_over_the_valence_edge_eV": {"r²SCAN": -0.87, "HSE06": -1.81, "DD-PBE0": -2.58, "HISS": -2.64, "HSE06, relaxed": -1.88}, "formation_energy_eV": {"r²SCAN": 1.56, "HSE06": 1.43, "DD-PBE0": 1.08, "HISS": 0.95, "HSE06, relaxed": 1.38}, "of_which_the_images'_correction_in_r²SCAN_eV": 0.1, "to_add_for_a_free_energy_eV": {"for its H, against 0.05 bar of H₂": {"100 °C": 0.31}}}, {"charge": "−1", "searched_as": "a hydroxyl beside two trapped electrons", "starting_structures": "130, of which 76 gave electrons to the conduction band, 15 went to another place or bonding and 4 trapped their charge elsewhere in the film", "hydrogen_is": "a hydroxyl", "hydrogen": [{"nearest_O_Å": 0.969, "next_O_Å": 2.29, "between_those_O_Å": 3.04, "nearest_O's_metals": "In at 2.19 Å (6 O), In at 2.24 Å (6 O), Sn at 2.50 Å (4 O)", "Bader_charge_e": 0.58}], "trapped_electrons": {"of_the_highest_filled_level": "Sn with 4 O has 12% (and gains 0.77 e), Sn with 4 O has 6% (and gains 0.40 e)", "closest_of_those_metals": "Sn–Sn at 2.94 Å, against 3.19 in the perfect film"}, "from_the_chosen_site_Å": 3.39, "film's_change": {"furthest_move": "O by 1.73 Å", "move_over_0.5_Å": "2 O and 1 In", "bonds_broken": "1 In–O, 1 Sn–O and 1 Zn–O", "bonds_made": "3 In–O and 1 Zn–O"}, "atoms_within_3.5_Å_xyz": "H 0.00 0.00 0.00; O -0.17 0.37 -0.88; O 1.18 0.75 1.82; In -0.70 2.48 -0.66; O -0.79 -1.48 2.11; In 1.46 -0.23 -2.30; O -1.70 1.88 1.24; O 2.59 -1.00 -0.69; In -0.78 0.57 2.75; Sn -2.29 -0.44 -1.93; Sn 2.75 -0.40 1.23; O 0.39 -3.20 -0.17; O 2.19 1.66 -1.80; O -2.34 1.66 -1.88; O -3.27 -0.94 0.62", "H's_wavenumbers_cm⁻¹": [3682, 862, 562], "trapped_electrons'_Kohn–Sham_level_eV": {"r²SCAN": -0.65, "HSE06": -1.36, "DD-PBE0": -2.1, "HISS": -2.01, "HSE06, relaxed": -1.47}, "formation_energy_eV": {"r²SCAN": 0.86, "HSE06": 0.73, "DD-PBE0": 0.4, "HISS": 0.5, "HSE06, relaxed": 0.66}, "of_which_the_images'_correction_in_r²SCAN_eV": 0.1, "to_add_for_a_free_energy_eV": {"for its H, against 0.05 bar of H₂": {"100 °C": 0.43}}, "relaxed_at_+1,_in_r²SCAN_at_the_lower_cutoff": {"over_the_form_given_at_+1_eV": 0.51, "film's_furthest_atom_from_its_first_place_Å": 0.81}}], "level_(+1/−1)_from_the_conduction_edge_eV": {"r²SCAN": 0.84, "HSE06": 0.72, "DD-PBE0": 0.39, "HISS": 0.46, "HSE06, relaxed": 0.67}, "that_level_with_each_form_at_−1_eV": {"searched as H⁻ on metal": {"r²SCAN": 1.19, "HSE06": 1.07, "DD-PBE0": 0.73, "HISS": 0.68, "HSE06, relaxed": 1.03}, "searched as a hydroxyl beside two trapped electrons": {"r²SCAN": 0.84, "HSE06": 0.72, "DD-PBE0": 0.39, "HISS": 0.46, "HSE06, relaxed": 0.67}}, "stable_charge_at_the_conduction_edge,_before_any_hop": {"r²SCAN": "+1", "HSE06": "+1", "DD-PBE0": "+1", "HISS": "+1", "HSE06, relaxed": "+1"}, "those_methods_agree_on_it": true, "notes": ["In the first form at −1, the film doesn't go back once the defect is undone, but in r²SCAN stays 0.32 eV over where it began.", "In the second form at −1, the film doesn't go back once the defect is undone, but in r²SCAN stays 0.63 eV over where it began."], "note_on_the_runs": "A run of rough relaxations has up to four, with the time of all and the steps of the longest.", "run_times": ["rough r²SCAN relaxations of a search, in our DFT code, 68 runs (145 to 146 atoms): 64 to 2,396 s each on 4 vCPUs (AMD EPYC, Intel Xeon).", "relaxations with a learned potential, and not DFT, 2 runs (146 atoms): 5 to 7 s each on one shared H100.", "r²SCAN relaxation and single point, in our DFT code, 6 runs (145 to 146 atoms): 161 to 446 s each on 8 vCPUs (AMD EPYC, Intel Xeon).", "single points in HSE06, DD-PBE0, HISS, with the search for lower states, in our DFT code (146 atoms): 1,210 s on 16 vCPUs (Intel Xeon).", "HSE06 relaxation and single point, in our DFT code, 2 runs (146 atoms): 401 to 828 s each on 16 vCPUs (AMD EPYC).", "r²SCAN force constants by finite differences, in our DFT code, 3 runs (146 atoms): 452 to 1,051 s each on 8 vCPUs (Intel Xeon).", "single points in HSE06, DD-PBE0, HISS, with the search for lower states, in our DFT code, 3 runs (145 to 146 atoms): 43 to 54 s each on one H100.", "the molecule H₂ in each method, in our DFT code (2 atoms): 61 s on one H200.", "HSE06 relaxation and single point, in our DFT code, 2 runs (145 to 146 atoms): 25 to 27 s each on one H100.", "single points in r²SCAN, HSE06, DD-PBE0, HISS, with the search for lower states, in our DFT code (145 atoms): 96 s on one H100.", "single points in HSE06, with the search for lower states, in our DFT code (145 atoms): 41 s on one H100."]}